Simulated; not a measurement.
{"formula": "CsBiSnCl6", "space_group": "P312", "property": "Mössbauer parameters", "of": {"nucleus": "119Sn"}, "method": {"name": "r²SCAN+rVV10", "program": "dft", "known_error": "In our tests its isomer shifts missed 27 measured ones by 0.12 mm/s on average, and its splittings were typically a quarter off, and too large for tin(II)."}, "notes": ["The parameters are for atoms at rest. Velocities are for the γ ray of 23.87 keV. The splitting has the sign of eQVzz, for the excited level's tabulated quadrupole moment Q of −132 mb (Stone, IAEA, INDC(NDS)-0833, 2021).", "The isomer shift is against CaSnO₃ or SnO₂, from the density at the nucleus by a straight line that is fitted to the measured shifts of 27 sites. How well it ranks similar crystals hasn't been tested.", "Spin–orbit coupling is left out, which can move the gradients at and beside Bi and Sn. In our tests it moved some heavy elements' by next to nothing, and Bi's in Bi₂Se₃ by over half.", "The remaining notes are on the crystal's structure and ground state.", "Without spin–orbit coupling, the gap in r²SCAN+rVV10 of a compound of Pb, Bi or Po can be far wider than the real one, as it is in PbTe and Bi₂Te₃.", "With spin–orbit coupling a gap in r²SCAN+rVV10 is usually too narrow, so it needn't be nearer the real one than the gap without."], "values": {"sites": {"Sn": {"isomer_shift_mm_per_s": 4.42, "quadrupole_splitting_mm_per_s": -0.08, "Vzz_1e21_V_per_m2": 0.92, "asymmetry": 0, "Vzz_axis": "along c"}}}, "structure": {"cell": {"a": 7.275, "c": 7.255}, "sites": [["Cs", "1a", 0, 0, 0], ["Bi", "1d", "1/3", "2/3", 0.5], ["Sn", "1f", "2/3", "1/3", 0.5], ["Cl", "6l", 0.0126, 0.3872, 0.2784]], "relaxed_in": "r²SCAN+rVV10", "starting_structure": "a calculated one from the Alexandria database"}, "ground_state": {"method": "r²SCAN+rVV10", "program": "dft", "energy_above_hull_meV_per_atom": 68, "magnetic_order": "none"}, "notes_on_the_results": {"notes": ["By Löwdin's projections, Sn's valence shell holds 1.97 s and 1.28 p electrons, of which the p orbital along the axis of Vzz holds 0.41 electrons, and the two across it 0.43 each on average. These counts move charge from anions to cations, so they compare only between sites with like neighbours, and to about 0.03 electron. In our tests an imbalance of under 0.2 electron followed the gradient poorly. In a few test crystals an s electron was worth about +3.6 mm/s of shift, and a p electron −0.4."]}, "run_times": {"this_property": ["r²SCAN+rVV10 single point with electric field gradients (9 atoms, 5×5×5 k-mesh): 35 s on 4 vCPUs (Intel Xeon).", "r²SCAN+rVV10 single point (9 atoms, 5×5×5 k-mesh): 59 s on 4 vCPUs (Intel Xeon).", "Together these used 6.3 vCPU-minutes."]}}